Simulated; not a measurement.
{"formula": "Y2PdIn", "space_group": "P4/mmm", "property": "Bader charges", "method": {"name": "r²SCAN, with Bader's analysis of the density", "program": "our DFT code", "known_error": "In our tests on over 100 crystals, our DFT code's and VASP's mean charges of an element differed by 0.01 e in the median, and by about 0.3 e at most, in perchlorates, where our DFT code's match a calculation with all the electrons."}, "notes": ["A Bader charge is not an oxidation state: in a salt it's usually smaller, and in an alloy it also counts how the atoms share the space.", "Our own script averages the atoms' charges, and gives any maximum of the density on a bond between two like atoms of a non-metal or metalloid to those atoms.", "Electrons between the atoms, as in an electride, count as an atom's unless the density has a maximum there."], "caution": "The crystal's structure or ground state is in some doubt; see the notes after the results.", "values": {"mean_charges_e": {"Y": 1.58, "Pd": -1.71, "In": -1.45}, "mean_basin_volumes_Å3": {"Y": 16.9, "Pd": 30.6, "In": 31.9}}, "structure": {"cell": {"a": 5.104, "c": 3.699}, "sites": [["Y", "2e", 0, 0.5, 0.5], ["Pd", "1a", 0, 0, 0], ["In", "1c", 0.5, 0.5, 0]], "relaxed_in": "r²SCAN", "starting_structure": "a calculated one from the Alexandria database"}, "ground_state": {"method": "r²SCAN", "program": "our DFT code", "energy_above_hull_meV_per_atom": 105, "magnetic_order": "none"}, "notes_on_the_results": {"notes": ["The remaining notes are on the crystal's structure and ground state.", "Another structure of this formula, one from Alexandria in space group P4/mmm too but with its atoms arranged differently, lies 64 meV per atom below the crystal."]}, "run_times": {"this_property": ["Our DFT code, r²SCAN single point with Bader charges (4 atoms, 2,106 k-points): 28 s on 4 vCPUs (Intel Xeon)."]}}